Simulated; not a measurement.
{"formula": "AgAuBr2F3", "space_group": "P-1", "property": "electric field gradients and quadrupole couplings", "method": {"name": "r²SCAN", "program": "dft", "known_error": "These runs use the DFT code's usual PAW data, as the ground state did."}, "notes": ["The gradients are for atoms at rest. Vzz is the tensor's principal value of largest size. A coupling is the size of eQVzz/h, for the isotope's tabulated quadrupole moment Q (Stone, IAEA, INDC(NDS)-0833, 2021). A site's number counts its element's sites in the structure's order.", "Spin–orbit coupling is left out, which can move the gradients at and beside Au. In our tests it moved some heavy elements' by next to nothing, and Bi's in Bi₂Se₃ by over half.", "The gradients are those of the magnetic state, whose order, uneven filling of the orbitals or slight distortion can give a site a gradient or an asymmetry that the structure's symmetry forbids. Where it makes a site's atoms differ, the largest is given. An NQR line leaves out the hyperfine field of that order, which would split it.", "The remaining notes are on the crystal's structure and ground state.", "r²SCAN can choose the wrong magnetic order, or give one to a crystal that really has none."], "caution": "Some of these results are doubtful; see the notes after them.", "values": {"sites": {"Ag": {"Vzz_1e21_V_per_m2": -12.1, "asymmetry": 0.28}, "Au": {"Vzz_1e21_V_per_m2": -6.73, "asymmetry": 0.06, "Vzz_axis": "at 77° to its shortest bond (to F)", "isotope": "197Au", "quadrupole_coupling_size_MHz": 89.1, "highest_NQR_line_MHz": 44.6}, "Br": {"Vzz_1e21_V_per_m2": 48.5, "asymmetry": 0.85, "isotope": "79Br", "quadrupole_coupling_size_MHz": 362, "highest_NQR_line_MHz": 202}, "F1": {"Vzz_1e21_V_per_m2": 23.1, "asymmetry": 0.04}, "F2": {"Vzz_1e21_V_per_m2": 25.1, "asymmetry": 0.02}}}, "structure": {"cell": {"a": 4.19, "b": 6.341, "c": 5.897, "alpha": 87.77, "beta": 75.61, "gamma": 84.41}, "sites": [["Ag", "1a", 0, 0, 0], ["Au", "1g", 0, 0.5, 0.5], ["Br", "2i", 0.2693, 0.7862, 0.6204], ["F", "1d", 0.5, 0, 0], ["F", "2i", -0.0246, 0.6617, 0.2172]], "relaxed_in": "r²SCAN", "starting_structure": "a calculated one, made by putting other elements into a structure from the Materials Project or the Crystallography Open Database and relaxing it with the learned potential PET-OMat"}, "ground_state": {"method": "r²SCAN", "program": "dft", "energy_above_hull_meV_per_atom": 50, "magnetic_order": "antiferromagnetic"}, "notes_on_the_results": {"notes": ["By Löwdin's projections in the DFT code, Au's d orbitals hold 9.09 electrons, and dxy + dx²−y² − (dxz + dyz)/2 − dz² is −0.60, with z along the axis of Vzz. These counts move charge from anions to cations, so they compare only between sites with like neighbours, and to about 0.03 electron. A positive imbalance makes Vzz more positive, but uneven p orbitals, which aren't counted, often outweigh it.", "The gradient at Au is less sure than the known error says. Those of linear gold(I) were 11 to 38% too small, and those of square-planar gold(III) up to 1.9 mm/s off, most of all where the measured one is near zero.", "Where the asymmetry is near 1, Vzz's sign and axis say little.", "The remaining notes are on the crystal's structure and ground state.", "In r²SCAN, a gap as narrow as this crystal's is often half the real one, or less."]}, "run_times": {"this_property": ["r²SCAN single point with electric field gradients (14 atoms, 336 k-points, spin-polarised): 35 s on 16 vCPUs (Intel Xeon).", "r²SCAN single point (14 atoms, 336 k-points, spin-polarised): 94 s on 16 vCPUs (Intel Xeon).", "Together these used 34 vCPU-minutes."]}}